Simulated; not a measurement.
{"formula": "AcAlTeO6", "space_group": "P-31c", "property": "spin–orbit splittings at the band edges", "method": {"name": "r²SCAN with spin–orbit coupling", "program": "dft", "known_error": "In our tests on 11 semiconductors with no atom heavier than tellurium, r²SCAN's split-off energies were typically 5% under the measured ones (in Carrier and Wei, arXiv:cond-mat/0403409), while its gaps are usually too narrow, and its spin splittings have had only one test against measurement (Sakano et al., arXiv:1205.3005)."}, "notes": ["The bands, and so the gap, were made self-consistent with spin–orbit coupling, with no atom moved.", "The crystal has an inversion, which with time reversal keeps every level twofold, so no band's spins are split.", "Coordinates of k are in the reciprocal axes of the conventional cell.", "The remaining notes are on the crystal's structure and ground state.", "The gap in r²SCAN is typically 20 to 30% too narrow, by our tests."], "structure": {"cell": {"a": 5.098, "c": 10.836}, "sites": [["Al", "2c", "1/3", "2/3", 0.25], ["Ac", "2b", 0, 0, 0], ["Te", "2d", "2/3", "1/3", 0.25], ["O", "12i", 0.0015, 0.3828, 0.1504]], "relaxed_in": "r²SCAN", "starting_structure": "a calculated one from the Alexandria database"}, "values": {"r²SCAN_gap_without_the_coupling_eV": 4.22, "r²SCAN_gap_with_the_coupling_eV": 4.19, "valence_top_at": "near k = (0.24, −0.02, 0.04)", "conduction_bottom_at": "Γ", "valence_spin_splitting_meV": 0, "valence_spin_splitting_coefficient_α_eV_Å": 0, "conduction_spin_splitting_meV": 0, "conduction_spin_splitting_coefficient_α_eV_Å": 0}, "ground_state": {"method": "r²SCAN", "program": "dft", "energy_above_hull_meV_per_atom": 0, "magnetic_order": "none"}, "notes_on_the_results": {"notes": ["Without the coupling, neither edge is a threefold level that lies clear of the other bands, so no split-off energy is given."]}, "run_times": {"this_property": ["r²SCAN+SOC single point with band energies (18 atoms, 48 k-points, with a search for the band edges over many further k-points): 7.0 min on 16 vCPUs (Intel Xeon)."]}}